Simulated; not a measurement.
{"formula": "Ca8Ga2Al", "space_group": "C2/m", "property": "electric field gradients and quadrupole couplings", "method": {"name": "r²SCAN", "program": "dft", "known_error": "These runs use the DFT code's usual PAW data, as the ground state did."}, "notes": ["The gradients are for atoms at rest. Vzz is the tensor's principal value of largest size. A coupling is the size of eQVzz/h, for the isotope's tabulated quadrupole moment Q (Stone, IAEA, INDC(NDS)-0833, 2021). A site's number counts its element's sites in the structure's order.", "The gradients are those of the magnetic state, whose order, uneven filling of the orbitals or slight distortion can give a site a gradient or an asymmetry that the structure's symmetry forbids. Where it makes a site's atoms differ, the largest is given. An NQR line leaves out the hyperfine field of that order, which would split it."], "caution": "Some of these results are doubtful; see the notes after them.", "values": {"sites": {"Ca1": {"Vzz_1e21_V_per_m2": 2.46, "asymmetry": 0.21, "isotope": "43Ca", "quadrupole_coupling_size_MHz": 2.43, "highest_NQR_line_MHz": 0.518}, "Ca2": {"Vzz_1e21_V_per_m2": -0.86, "asymmetry": 0.38, "isotope": "43Ca", "quadrupole_coupling_size_MHz": 0.848, "highest_NQR_line_MHz": 0.179}, "Ca3": {"Vzz_1e21_V_per_m2": -1.05, "asymmetry": 0.47, "isotope": "43Ca", "quadrupole_coupling_size_MHz": 1.04, "highest_NQR_line_MHz": 0.218}, "Ca4": {"Vzz_1e21_V_per_m2": 2.11, "asymmetry": 0.33, "isotope": "43Ca", "quadrupole_coupling_size_MHz": 2.08, "highest_NQR_line_MHz": 0.441}, "Ga": {"Vzz_1e21_V_per_m2": -3.74, "asymmetry": 0.69, "isotope": "69Ga", "quadrupole_coupling_size_MHz": 15.5, "highest_NQR_line_MHz": 8.33}, "Al": {"Vzz_1e21_V_per_m2": 1.07, "asymmetry": 0.37, "Vzz_axis": "at 40° to its shortest bond (to Ca)", "isotope": "27Al", "quadrupole_coupling_size_MHz": 3.79, "highest_NQR_line_MHz": 1.11}}}, "structure": {"cell": {"a": 18.551, "b": 5.315, "c": 7.462, "beta": 110.75}, "sites": [["Ca", "4i", 0.0989, 0, 0.4546], ["Ca", "4i", 0.1706, 0, 0.9589], ["Ca", "4i", 0.3021, 0, 0.6966], ["Ca", "4i", 0.4708, 0, 0.2142], ["Ga", "4i", 0.3204, 0, 0.3065], ["Al", "2a", 0, 0, 0]], "relaxed_in": "r²SCAN", "starting_structure": "a calculated one from the Alexandria database"}, "ground_state": {"method": "r²SCAN", "program": "dft", "energy_above_hull_meV_per_atom": 7, "magnetic_order": "ferromagnetic", "kind_of_order_is_decided_in_this_method": false}, "notes_on_the_results": {"notes": ["By Löwdin's projections in the DFT code, Al's p orbital along the axis of Vzz holds 0.98 electrons, and the two across it 1.03 each on average. These counts move charge from anions to cations, so they compare only between sites with like neighbours, and to about 0.03 electron. In our tests an imbalance of under 0.2 electron followed the gradient poorly.", "At Ca1, Ca2, Ca3, Ca4 and Ga, a coarser mesh of k-points may change the gradient by up to a quarter, or by 0.04 × 10²¹ V/m² where it is small.", "The remaining notes are on the crystal's structure and ground state.", "The magnetic order is undecided, since no order with opposed spins was tried. DFT often gives a metal weak moments that the real one lacks, so this one's may not be real."]}, "run_times": {"this_property": ["r²SCAN single point with electric field gradients (11 atoms, 576 k-points, spin-polarised): 2.7 min on 16 vCPUs (Intel Xeon).", "r²SCAN single point with electric field gradients on a coarser k-mesh as a check (11 atoms, 315 k-points, spin-polarised): 30 s on 16 vCPUs (Intel Xeon).", "r²SCAN single point, 2 runs (11 atoms, 315 k-points, spin-polarised): 89 s to 2.1 min each on 16 vCPUs (AMD EPYC).", "Together these used 1.8 vCPU-hours."]}}